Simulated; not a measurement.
{"material": "amorphous SiO₂/largely crystalline HfO₂ with an oxide layer of 75% Ba and 25% Tb", "family": "dipole layers between amorphous silica and largely crystalline hafnia", "design": {"dopant": "Tb", "codopant": "Ba", "share": 75}, "added_cations_1e14_per_cm2": {"Ba": 5.44, "Tb": 1.81}, "method": "Learned potentials made this structure. NEP89 quenched the two films, and PET-MAD relaxed them, and then, with every mass set to 25 u, melted the middle of the stack at 5000 K, held it at 3200 K for 4.5 ps, cooled it to 1400 K in 9 ps and then to 100 K, and relaxed it. r²SCAN in our DFT code at 500 eV (PAW, Γ point, dipole correction) then relaxed it for up to 12 steps, towards 0.12 eV/Å. Atoms tagged 0 stayed where the potentials put them, and those tagged 2 moved as one body. The undoped stacks' and crystalline oxides' values were calculated beforehand in our DFT code, with the same PAW files. A threshold shift is the vacuum step of a blank, which is the same stack with a layer of HfO₂, less this stack's. The learned potential is poor for open 4f shells, so it melted Y in place of Tb, and only the DFT relaxation tells the two apart. There Tb is trivalent, with its 4f electrons held in the core, so their levels are left out of the gap.", "check_against_measurements": "This method missed its check: for six elements, differences between mean shifts were 0.32 V off, where 0.25 was allowed and predicting no change gives 0.44. That supports a large change's direction, and not its size. The other quantities are unchecked. No measured shift was compared for Ba. No measured shift was compared for Tb.", "limits": "There is no silicon channel, gate metal or fixed charge, and the layer was put at the interface by hand. The potentials have no explicit long-range electrostatics. PET-MAD's energies favour large dipoles more than r²SCAN's do, so it probably exaggerates differences between layers. The slab's free faces can set its gap. The melt's height is fixed by an assumed volume for each oxide, which the added thickness mostly repeats.", "note": "This is one small glass. Its step scatters from glass to glass by 0.6 to 1.2 V, depending on the layer, so only the mean of many is a prediction. A state's shares are as our DFT code divides it among the atoms, and another division would give other shares.", "caution": "Some of these results are doubtful; see the notes after them.", "zero_of_the_shifts": "The blank only adds HfO₂ to HfO₂, which should shift nothing, yet its vacuum step lies 0.26 ± 0.05 V from that of the stack with no layer, for an unknown cause. So the zero of these shifts is unsure by about that much, and those from the blank were mostly more negative than the measured ones.", "threshold_shift_of_all_cells_V": {"mean": -1.059, "standard_error": 0.084, "cells": 127, "mean_from_the_stack_with_no_layer": -0.798}, "r2SCAN": {"vacuum_step_hafnia_less_silica_eV": -0.147, "slab_gap_eV": 4.15, "highest_filled_state_shares": {"Si": 0.0, "O": 0.95, "Hf": 0.04, "Ba": 0.0, "Tb": 0.0}, "lowest_empty_state_shares": {"Si": 0.12, "O": 0.66, "Hf": 0.05, "Ba": 0.14, "Tb": 0.02}, "threshold_shift_V": -1.326, "largest_force_left_eV_per_angstrom": 0.544, "dopants": {"Ba": {"effective_coordination_number": 4.88, "oxygen_bond_angstrom": 2.703, "share_of_its_oxygens_on_Si": 0.52, "share_of_its_oxygens_on_Hf": 0.61}, "Tb": {"effective_coordination_number": 5.8, "oxygen_bond_angstrom": 2.281, "share_of_its_oxygens_on_Si": 0.18, "share_of_its_oxygens_on_Hf": 0.82}}, "Si_O_Si_bridges": 43, "oxygens_on_one_Si": 10, "O_O_bonds": 0}, "structure_from_the_learned_potentials": {"cell_angstrom": [10.5, 10.5, 30.0], "elements": "Si Si O O O O O Si O O Si O O O Si O O O Si O O Si Si O O O O Si O O O O Si O Si O Si O Si O O O O O Si O Si Si Si O O Si Si O O O O O O Si O O O O O Si O Si Si O Si O O O O Hf O Hf Hf Hf O O O O O O Hf Hf Hf O O O Hf Hf Hf O O O O O Hf O O O O Hf Hf O O Hf O Hf O O O Hf Hf O O O Hf Hf O O Hf O Hf Hf O Hf O Hf O O O O O O O O O O O O Ba Tb O O O Ba O Ba O O Ba Tb Ba Ba O O O", "tags": "00011101010000001100100100011011000111101101111110000000010110110001011022212212211211211212211211212222111122221212121212111122212211111111222211111111111111111", "positions_angstrom": [[7.484, 8.54, 6.378], [7.099, 0.85, 6.366], [1.597, 6.34, 6.035], [5.473, 0.787, 12.319], [3.173, 7.156, 12.25], [7.824, 1.566, 11.379], [4.735, 9.194, 9.044], [1.876, 7.715, 11.464], [6.748, 2.186, 5.5], [10.281, 1.998, 11.416], [2.865, 2.581, 6.503], [6.34, 3.605, 7.61], [8.898, 7.745, 6.424], [1.711, 3.65, 6.066], [1.023, 4.974, 6.677], [5.766, 0.5, 7.266], [4.364, 5.86, 14.221], [2.064, 9.524, 16.794], [5.43, 6.338, 6.141], [4.28, 2.982, 5.863], [5.694, 3.625, 14.544], [6.027, 9.98, 8.516], [9.657, 0.68, 8.196], [6.831, 5.72, 13.218], [5.428, 6.012, 7.756], [2.886, 7.628, 7.992], [1.308, 4.886, 8.279], [4.005, 7.394, 13.649], [9.014, 6.956, 10.764], [9.919, 5.189, 6.485], [6.549, 0.123, 9.872], [2.727, 6.806, 16.918], [6.574, 5.019, 8.393], [10.076, 2.051, 8.991], [5.82, 3.424, 6.07], [1.669, 3.158, 10.234], [6.252, 1.24, 11.026], [2.952, 8.131, 14.648], [10.482, 9.455, 13.421], [6.456, 7.503, 5.712], [3.782, 4.513, 9.679], [9.936, 4.553, 10.098], [7.07, 8.876, 7.926], [0.835, 8.473, 12.414], [5.533, 4.873, 13.539], [6.33, 4.918, 9.985], [3.051, 8.241, 16.27], [5.065, 4.036, 10.57], [9.231, 0.739, 11.131], [3.097, 2.569, 8.102], [2.08, 8.963, 5.906], [1.762, 10.338, 6.737], [2.645, 7.499, 6.388], [8.332, 1.097, 7.386], [2.472, 10.2, 8.18], [7.482, 9.965, 5.566], [10.321, 6.966, 8.436], [2.498, 8.812, 10.384], [4.007, 6.961, 5.698], [10.187, 6.258, 10.007], [1.097, 0.055, 13.912], [2.395, 1.121, 5.982], [9.363, 10.418, 9.668], [1.175, 6.502, 10.66], [0.201, 0.15, 7.066], [9.241, 6.435, 7.315], [7.943, 5.784, 8.006], [0.029, 3.056, 10.173], [3.154, 8.936, 8.914], [9.386, 10.215, 12.361], [2.471, 3.85, 9.005], [5.884, 4.93, 5.414], [5.561, 4.171, 22.57], [5.563, 7.672, 22.563], [8.088, 0.678, 22.764], [0.09, 7.724, 20.534], [8.086, 7.676, 22.761], [4.304, 0.671, 24.147], [1.564, 1.042, 15.717], [9.554, 4.174, 24.159], [2.834, 7.668, 22.754], [6.674, 7.363, 18.732], [1.4, 5.912, 20.923], [0.314, 0.684, 22.566], [9.44, 6.105, 20.19], [1.4, 4.162, 18.871], [4.306, 4.169, 24.153], [8.056, 2.422, 19.326], [2.446, 9.44, 19.04], [5.594, 2.423, 24.527], [4.541, 8.777, 16.677], [0.31, 4.172, 22.576], [9.554, 7.674, 24.148], [5.59, 10.396, 17.286], [0.096, 4.215, 20.441], [3.155, 2.417, 24.582], [1.11, 7.85, 18.836], [4.306, 5.814, 20.493], [0.346, 9.426, 24.51], [1.588, 9.429, 20.921], [1.723, 9.422, 23.043], [0.312, 7.67, 22.565], [2.838, 0.674, 22.757], [3.156, 9.419, 24.568], [7.201, 9.894, 16.317], [10.456, 0.694, 20.426], [7.926, 5.776, 18.865], [5.357, 8.2, 13.45], [8.405, 5.929, 24.581], [9.558, 0.675, 24.151], [5.565, 0.682, 22.568], [1.718, 2.422, 23.056], [2.647, 2.326, 14.612], [5.594, 9.422, 24.515], [9.28, 0.998, 18.77], [6.97, 5.924, 23.052], [5.453, 0.762, 20.443], [8.086, 4.175, 22.773], [6.79, 5.823, 20.9], [3.156, 5.924, 24.579], [5.572, 7.519, 20.384], [6.973, 9.426, 23.051], [1.414, 0.715, 19.024], [9.529, 9.365, 20.326], [2.645, 2.499, 19.152], [8.689, 6.18, 17.103], [4.303, 7.669, 24.142], [1.718, 5.919, 23.055], [8.407, 9.425, 24.579], [5.331, 4.145, 20.311], [0.345, 5.926, 24.527], [6.97, 2.425, 23.058], [4.174, 2.418, 20.542], [10.338, 1.768, 15.96], [6.261, 9.43, 20.876], [4.094, 0.241, 18.979], [9.263, 3.982, 18.792], [9.588, 8.849, 14.583], [9.39, 2.473, 20.858], [1.427, 2.521, 20.882], [8.406, 2.424, 24.586], [5.594, 5.923, 24.519], [0.346, 2.421, 24.53], [2.835, 4.17, 22.77], [7.178, 1.211, 14.381], [2.748, 6.051, 19.0], [6.562, 1.011, 18.769], [4.821, 4.306, 12.12], [5.191, 1.348, 16.1], [2.842, 1.32, 12.355], [6.731, 4.088, 18.821], [9.523, 9.395, 17.29], [2.545, 2.129, 17.166], [6.716, 2.406, 20.929], [6.788, 7.528, 11.35], [4.139, 3.19, 16.098], [10.497, 4.308, 16.634], [7.111, 7.4, 15.374], [3.834, 8.089, 19.511], [4.013, 4.001, 18.488], [5.416, 2.472, 10.32]]}, "structure_after_r2SCAN": {"cell_angstrom": [10.5, 10.5, 30.0], "elements": "Si Si O O O O O Si O O Si O O O Si O O O Si O O Si Si O O O O Si O O O O Si O Si O Si O Si O O O O O Si O Si Si Si O O Si Si O O O O O O Si O O O O O Si O Si Si O Si O O O O Hf O Hf Hf Hf O O O O O O Hf Hf Hf O O O Hf Hf Hf O O O O O Hf O O O O Hf Hf O O Hf O Hf O O O Hf Hf O O O Hf Hf O O Hf O Hf Hf O Hf O Hf O O O O O O O O O O O O Ba Tb O O O Ba O Ba O O Ba Tb Ba Ba O O O", "tags": "00011101010000001100100100011011000111101101111110000000010110110001011022212212211211211212211211212222111122221212121212111122212211111111222211111111111111111", "positions_angstrom": [[7.484, 8.54, 6.378], [7.099, 0.85, 6.366], [1.597, 6.34, 6.035], [5.585, 0.701, 12.332], [3.105, 7.067, 12.158], [7.857, 1.621, 11.306], [4.735, 9.194, 9.044], [1.833, 7.664, 11.384], [6.748, 2.186, 5.5], [10.318, 1.954, 11.415], [2.865, 2.581, 6.503], [6.34, 3.605, 7.61], [8.898, 7.745, 6.424], [1.711, 3.65, 6.066], [1.023, 4.974, 6.677], [5.766, 0.5, 7.266], [4.173, 5.75, 14.18], [1.558, 9.156, 16.688], [5.43, 6.338, 6.141], [4.28, 2.982, 5.863], [5.419, 3.502, 14.628], [6.027, 9.98, 8.516], [9.657, 0.68, 8.196], [6.743, 5.605, 13.542], [5.428, 6.012, 7.756], [2.886, 7.628, 7.992], [1.308, 4.886, 8.279], [3.786, 7.268, 13.62], [9.0, 6.856, 10.75], [9.919, 5.189, 6.485], [6.565, 0.156, 9.844], [2.306, 6.452, 16.767], [6.574, 5.019, 8.393], [10.076, 2.051, 8.991], [5.82, 3.424, 6.07], [1.685, 3.138, 10.234], [6.288, 1.24, 11.022], [2.57, 7.849, 14.541], [10.41, 9.377, 13.299], [6.456, 7.503, 5.712], [3.788, 4.501, 9.698], [9.943, 4.506, 10.088], [7.07, 8.876, 7.926], [0.734, 8.366, 12.314], [5.401, 4.762, 13.624], [6.353, 4.856, 9.977], [2.578, 7.927, 16.166], [5.084, 4.028, 10.577], [9.23, 0.748, 11.083], [3.097, 2.569, 8.102], [2.08, 8.963, 5.906], [1.762, 10.338, 6.737], [2.645, 7.499, 6.388], [8.332, 1.097, 7.386], [2.472, 10.2, 8.18], [7.482, 9.965, 5.566], [10.321, 6.966, 8.436], [2.458, 8.798, 10.36], [4.007, 6.961, 5.698], [10.177, 6.202, 9.977], [1.037, -0.04, 13.789], [2.395, 1.121, 5.982], [9.378, 10.402, 9.64], [1.174, 6.433, 10.588], [0.201, 0.15, 7.066], [9.241, 6.435, 7.315], [7.943, 5.784, 8.006], [0.051, 3.024, 10.183], [3.154, 8.936, 8.914], [9.315, 10.15, 12.256], [2.48, 3.851, 9.014], [5.884, 4.93, 5.414], [5.057, 3.78, 22.446], [5.059, 7.28, 22.44], [7.585, 0.286, 22.64], [-0.369, 7.345, 20.412], [7.582, 7.285, 22.637], [3.8, 0.28, 24.024], [1.178, 0.951, 15.6], [9.05, 3.782, 24.036], [2.33, 7.277, 22.631], [6.055, 6.853, 18.578], [0.93, 5.515, 20.786], [-0.19, 0.293, 22.442], [8.969, 5.71, 20.158], [0.934, 3.749, 18.722], [3.802, 3.778, 24.029], [7.612, 2.059, 19.186], [1.975, 9.064, 18.908], [5.09, 2.032, 24.403], [4.043, 8.503, 16.634], [-0.194, 3.78, 22.452], [9.051, 7.283, 24.024], [5.117, 10.152, 17.16], [-0.366, 3.83, 20.315], [2.651, 2.026, 24.458], [0.644, 7.446, 18.701], [3.832, 5.421, 20.424], [-0.158, 9.035, 24.386], [1.095, 9.04, 20.783], [1.219, 9.031, 22.919], [-0.192, 7.279, 22.442], [2.334, 0.283, 22.633], [2.652, 9.028, 24.444], [6.741, 9.519, 16.317], [9.967, 0.298, 20.284], [7.461, 5.385, 18.854], [5.092, 8.153, 13.624], [7.901, 5.538, 24.457], [9.054, 0.284, 24.027], [5.061, 0.29, 22.444], [1.215, 2.03, 22.932], [2.263, 2.356, 14.665], [5.09, 9.031, 24.391], [8.802, 0.609, 18.616], [6.467, 5.533, 22.929], [5.002, 0.382, 20.329], [7.582, 3.783, 22.649], [6.327, 5.438, 20.766], [2.652, 5.533, 24.455], [5.057, 7.141, 20.273], [6.469, 9.035, 22.928], [0.943, 0.343, 18.904], [9.052, 8.96, 20.149], [2.183, 2.103, 19.069], [8.305, 6.032, 17.168], [3.799, 7.278, 24.019], [1.214, 5.527, 22.931], [7.903, 9.034, 24.455], [4.867, 3.764, 20.212], [-0.159, 5.535, 24.403], [6.466, 2.034, 22.934], [3.706, 2.038, 20.424], [9.965, 1.725, 15.749], [5.797, 9.038, 20.733], [3.648, -0.18, 18.905], [8.791, 3.657, 18.648], [9.427, 8.767, 14.405], [8.922, 2.097, 20.708], [0.952, 2.136, 20.762], [7.903, 2.033, 24.463], [5.09, 5.532, 24.396], [-0.158, 2.03, 24.406], [2.331, 3.779, 22.646], [7.102, 0.983, 14.542], [2.284, 5.668, 18.909], [6.068, 0.708, 18.63], [4.841, 4.248, 12.137], [4.887, 1.092, 15.917], [2.973, 1.413, 12.476], [6.252, 3.715, 18.676], [9.172, 8.885, 17.137], [2.334, 1.608, 17.116], [6.255, 2.03, 20.797], [7.375, 7.825, 12.292], [3.837, 2.964, 16.167], [10.089, 4.27, 16.481], [6.174, 6.956, 15.915], [3.335, 7.696, 19.417], [3.549, 3.659, 18.399], [5.376, 2.44, 10.365]]}, "notes_on_the_results": {"known_limit": "Where our DFT code holds a lanthanide's 4f shell in the core, it uses pslibrary's PAW files with an added f projector. That projector was set by agreement with VASP, so a repeat in VASP isn't wholly independent. "}, "run_times": ["melt and quench of 2 cells with the learned potential PET-MAD, 64 runs (161 atoms): 2,252 to 5,806 s each on 4 vCPUs (AMD EPYC, Intel Xeon).", "r²SCAN relaxation in our DFT code, 127 runs (161 atoms): 147 to 1,047 s each on 16 vCPUs (AMD EPYC, Intel Xeon).", "HSE06 single point in our DFT code, 4 runs (161 atoms): 501 to 868 s each on 16 vCPUs (AMD EPYC, Intel Xeon)."]}